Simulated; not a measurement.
{"formula": "BaFeRuO6", "space_group": "P312", "property": "magnetic moments under pressure", "method": {"name": "r²SCAN+U (U = 2.5 eV on Fe), from cells of slightly less and more volume with the shape and atoms relaxed, at 0 K", "program": "dft", "known_error": "In our tests of r²SCAN on three strongly magnetic metals, the net moment's fall with pressure was within 12% of the measured one in two of them, but three times too small in YFe₂, and in 29 crystals whose d ln m/d ln V was 1 or more, another meta-GGA found no magnetic order in half, and typically differed by a factor of two in the rest."}, "notes": ["The remaining notes are on the crystal's structure and ground state.", "r²SCAN+U can choose the wrong magnetic order, or give one to a crystal that really has none."], "caution": "The crystal's structure or ground state is in some doubt; see the notes after the results.", "values": {"log_moment_slope_with_log_volume": 0.21, "hydrostatic_bulk_modulus_GPa": 68.7}, "structure": {"cell": {"a": 5.241, "c": 5.524}, "sites": [["Ba", "1a", 0, 0, 0], ["Fe", "1d", "1/3", "2/3", 0.5], ["Ru", "1f", "2/3", "1/3", 0.5], ["O", "6l", 0.4208, 0.0145, 0.7011]], "relaxed_in": "r²SCAN+U (U = 2.5 eV on Fe)", "starting_structure": "a calculated one from the Alexandria database"}, "ground_state": {"method": "r²SCAN+U", "program": "dft", "energy_above_hull_meV_per_atom": 96, "magnetic_order": "antiferromagnetic", "kind_of_order_is_decided_in_this_method": false}, "notes_on_the_results": {"notes": ["With 2% less and more volume (steps of 0.02 in ln V), and the shape and atoms relaxed, in the same magnetic order, the pressure changes by +1.41 and −1.33 GPa, which is a bulk modulus of 68.7 GPa. Each 1% of volume changes a by 0.14% and c by 0.72%.", "The integral of the spin density's size, which is 0.60 μB per atom, changes by −0.44% when squeezed and by +0.42% when stretched, so d ln m/d ln V is 0.21.", "The remaining notes are on the crystal's structure and ground state.", "Another structure of this formula, one from Alexandria in space group P312 too, with much the same sites but 3% smaller in volume, lies 23 meV per atom below the crystal.", "The magnetic order is undecided, since the lowest states are too close to rank with confidence.", "The Ru ions lie on a symmetry axis and, by a rough count from the net moment, may have their d level partly filled, and no run started from a Jahn–Teller distortion that alternates from ion to ion. So r²SCAN+U could have missed a gap that needs such a distortion, or an order of the orbitals or charges.", "The crystal comes out as a metal with its U, which suits insulators: a U favours moments, and an order of charges or orbitals that would open a gap can be missed.", "The ground state leaves out spin–orbit coupling, which is strong on Ru, and can change or remove the moments, and with them the order and any gap."]}, "run_times": {"this_property": ["r²SCAN+U relaxation in a fixed cell, 5 runs (18 atoms, 500 k-points, spin-polarised): from 28 s (1 step) to 59 s (5 steps) on 16 vCPUs, summing to 3.6 min."]}}